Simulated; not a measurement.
{"formula": "SrRuO3", "space_group": "C2/c", "property": "plasma frequency and Fermi velocity", "method": {"name": "r²SCAN", "program": "The DFT code and BoltzTraP2 26.3.1", "known_error": "In our tests on 28 metals, its plasma frequencies missed the measured ones by 13% in the median and were mostly too high, most of all in the magnets Fe and FeSn, at 1.7 and 2.6 times the measured."}, "notes": ["BoltzTraP2 interpolated the bands from 582 irreducible k-points. The sums over the Fermi surface are at 300 K, without spin–orbit coupling. The plasma frequency is Drude's, unscreened. All electrons are taken to have one mean free path λ, which isn't calculated. Correlations that make electrons heavier are left out.", "These are the figures of the magnetic order that is given, and can change much with that order.", "The remaining notes are on the crystal's structure and ground state.", "Without a U, r²SCAN can turn an insulating oxide or halide with moments into a metal.", "r²SCAN can give a metal moments that are too large, or that the real one lacks, and can choose the wrong order."], "caution": "Some of these results are doubtful; see the notes after them.", "structure": {"cell": {"a": 10.665, "b": 10.001, "c": 5.238, "beta": 94.34}, "sites": [["Sr", "8f", 0.207, 0.1099, 0.294], ["Ru", "4e", 0, 0.4297, 0.25], ["Ru", "4e", 0, 0.7496, 0.25], ["O", "8f", 0.0962, 0.2943, 0.4502], ["O", "8f", 0.0999, 0.418, 0.9301], ["O", "8f", 0.1277, 0.1229, 0.8416]], "relaxed_in": "r²SCAN", "starting_structure": "a calculated one from the Alexandria database"}, "values": {"plasma_frequency_eV": 1.02, "rms_fermi_velocity_1e5_m_per_s": 1.29, "resistivity_times_mean_free_path_1e-16_ohm_m2": 68.6, "lowest_plasma_frequency_eV": 0.3, "highest_plasma_frequency_eV": 1.7, "resistivity_times_mean_free_path_along_best_axis_1e-16_ohm_m2": 26.0, "resistivity_times_mean_free_path_along_worst_axis_1e-16_ohm_m2": 442, "spin_polarisation_of_current_percent": 12}, "measured": ["Measured on SrRuO3 (Pnma): plasma energy 3.41 eV (film, Drude-Lorentz fit to ellipsometry)."], "ground_state": {"method": "r²SCAN", "program": "dft", "energy_above_hull_meV_per_atom": 134, "magnetic_order": "ferrimagnetic", "kind_of_order_is_decided_in_this_method": false}, "notes_on_the_results": {"notes": ["The plasma frequency is 1.70 eV along c, 0.35 along b and 0.30 normal to the bc plane, with a root mean square of 1.02.", "The resistivity times λ is 26.0 × 10⁻¹⁶ Ω m² along c, 335 along b and 442 normal to the bc plane, with a harmonic mean of 68.6.", "The mean plasma frequency is 0.76 eV for the majority spin and 0.67 eV for the minority spin, which add in squares. In these sums the two spins have 0.05 and 0.28 states per eV and atom, with root-mean-square velocities of 2.44 and 0.93 × 10⁵ m/s. With one relaxation time, the current's spin polarisation is 12%, in favour of the majority spin.", "Its free electrons move almost only along one direction. Such a metal often opens a gap by a Peierls distortion, which needs a larger cell or less symmetry than the relaxation allows.", "The remaining notes are on the crystal's structure and ground state.", "The crystal lies 134 meV per atom above another structure of this formula, one from the Materials Project in space group Pnma.", "The magnetic order is undecided, since the lowest states are too close to rank with confidence.", "Against the structure on which the magnetic orders were first compared, the lowest one's relaxation strains the crystal by up to 1.4% and shifts atoms by up to 0.12 Å.", "The ground state leaves out spin–orbit coupling, which is strong on Ru, and can change or remove the moments, and with them the order and any gap."]}, "run_times": {"this_property": ["r²SCAN single point with band energies, 5 runs (20 atoms, 360 k-points, spin-polarised): from 70 s (bands at 93 k-points) to 84 s (bands at 582 k-points) on 16 vCPUs (AMD EPYC), summing to 6.3 min.", "BoltzTraP2, band interpolation and Boltzmann transport, 3 runs (20 atoms): from 3 s (7 bands, 93 irreducible k-points) to 4 s (6 bands, 582 irreducible k-points) on 4 vCPUs (Intel Xeon), summing to 10 s.", "Together these used 1.7 vCPU-hours."]}}